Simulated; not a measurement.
{"formula": "NiSn6Bi", "space_group": "C2/m", "property": "relaxed structure and formation energy", "method": {"name": "r²SCAN", "program": "dft", "known_error": "On alloys and other crystals with few anions or none in our tests, it missed measured formation enthalpies by 0.05 eV per atom and volumes by 1.5% on average. Its competing phases and elements may have used any of our builds. Put on one zero, their energies agreed within 0.13 meV per atom in nine of ten, but about one magnetic run in fifty ended in another state."}, "notes": ["A learned potential took the relaxation's first steps, and DFT finished it. No distortion of lower symmetry was looked for, except any that an order of spins or orbitals brings, so the crystal may be unstable against one.", "The values with spin–orbit coupling rest on a further run, with no atom moved. All the others leave it out.", "The hull is built from a list of measured and predicted phases of these elements, in the same method. Most of those were relaxed by a learned potential and then loosely by DFT, which in a few left the potential's cell as it was.", "In our tests the cohesive energies of 22 transition metals missed by 0.4 eV per atom on average, and a compound carries its elements' errors in proportion.", "Without spin–orbit coupling, which lowers free atoms of Tl, Pb, Bi and Po, the cohesive energy is too high.", "The states at the Fermi level are averaged over about 0.1 eV.", "A label such as Sn1 counts that element's sites, in the structure's order.", "The formation energy is relative to ferromagnetic fcc Ni, grey Sn and rhombohedral Bi.", "Our list of phases has no other structure of this formula, so none was compared.", "r²SCAN puts grey tin, the reference for Sn, about 0.1 eV per atom too far below white tin, the metal (against the real difference in Mehl et al., arXiv:2010.07168). So a metal's formation energy can be about 0.1 eV too high for each Sn atom, as our fit to measured intermetallics also finds, with a wide scatter. That changes its energy above the hull only where elemental Sn is a competing phase."], "structure": {"cell": {"a": 13.939, "b": 9.435, "c": 9.712, "beta": 133.53}, "sites": [["Ni", "4e", 0.25, 0.25, 0], ["Sn", "4i", 0.1004, 0, 0.2287], ["Sn", "4i", 0.2006, 0, 0.0419], ["Sn", "8j", 0.0346, 0.3429, 0.8849], ["Sn", "8j", 0.1409, 0.1566, 0.6773], ["Bi", "4f", 0.25, 0.25, 0.5]], "relaxed_in": "r²SCAN", "before_relaxation": {"source": "a calculated one from the Alexandria database", "space_group": "C2/m", "cell": {"a": 14.026, "b": 9.523, "c": 9.812, "beta": 133.23}, "sites": [["Ni", "4e", 0.25, 0.25, 0], ["Sn", "4i", 0.0973, 0, 0.2285], ["Sn", "4i", 0.2047, 0, 0.0481], ["Sn", "8j", 0.0326, 0.341, 0.8818], ["Sn", "8j", 0.1412, 0.1569, 0.6782], ["Bi", "4f", 0.25, 0.25, 0.5]]}}, "values": {"formation_energy_eV_per_atom": 0.089, "energy_above_hull_meV_per_atom": 142, "cohesive_energy_eV_per_atom": 3.22, "band_gap_eV": 0.0, "states_at_fermi_level_per_eV_per_atom": 0.42, "unenhanced_sommerfeld_coefficient_mJ_per_K2_per_mol_of_atoms": 0.99, "density_g_per_cm3": 7.03, "volume_Å3_per_atom": 28.94, "magnetic_order": "none", "formation_energy_with_spin_orbit_eV_per_atom": 0.099, "band_gap_with_spin_orbit_eV": 0.0, "states_at_fermi_level_with_spin_orbit_per_eV_per_atom": 0.44, "dimensions_of_bonding": 3, "is_polar": false, "nearest_neighbours_Å": {"Ni–Sn": 2.52, "Sn–Sn": 2.94, "Sn–Bi": 3.05}, "neighbours": {"Ni": "6 Sn (2 at 2.52, 2 at 2.53 and 2 at 2.57 Å) [octahedron, angles 83 to 97°]", "Sn1": "5 Sn at 2.96 to 3.52 Å and 2 Bi at 3.05 Å", "Sn2": "2 Ni at 2.57 Å (134° apart) and 2 Sn at 2.96 and 3.05 Å", "Sn3": "1 Ni at 2.53 Å, 7 Sn (2 at 2.96 to 2.98 and 5 at 3.47 to 3.67 Å) and 1 Bi at 3.17 Å", "Sn4": "1 Ni at 2.52 Å, 2 Sn at 2.94 and 2.96 Å and 1 Bi at 3.11 Å", "Bi": "6 Sn (2 at 3.05, 2 at 3.11 and 2 at 3.17 Å) [octahedron, angles 69 to 111°]"}, "lowest_mixture_of_other_formulas": [{"formula": "Sn", "share_of_atoms": 0.625}, {"formula": "NiSn", "space_group": "P6_3/mmc", "share_of_atoms": 0.25, "formation_energy_eV_per_atom": -0.21}, {"formula": "Bi", "share_of_atoms": 0.125}], "energy_above_that_mixture_meV_per_atom": 142}, "notes_on_the_results": {"notes": ["No lower state came from starting with parallel or opposed spins."]}, "run_times": {"relaxation_and_ground_state": ["The learned potential PET-OMat, first guess at the structure, which DFT may not use (16 atoms): 7 s on 4 vCPUs (AMD EPYC).", "r²SCAN single point, 2 runs (16 atoms): 41 s (24 k-points, spin-polarised) and 41 s (72 k-points, light settings) on 4 vCPUs (Intel Xeon).", "r²SCAN single point, 10 runs: from 10 s (16 atoms, 100 k-points, light settings) to 55 s (32 atoms, 48 k-points, spin-polarised, light settings) on 16 vCPUs (Intel Xeon), summing to 4.8 min.", "r²SCAN relaxation (16 atoms, 105 k-points, 6 steps): 52 s on 16 vCPUs (Intel Xeon).", "r²SCAN single point with band energies (16 atoms, 105 k-points, bands at 171 k-points): 82 s on 16 vCPUs (Intel Xeon).", "r²SCAN single point with density of states (16 atoms, 45 k-points, 360-point k-mesh for the density of states): 45 s on 16 vCPUs (Intel Xeon).", "r²SCAN+SOC single point with density of states (16 atoms, 45 k-points, 360-point k-mesh for the density of states): 2.1 min on 16 vCPUs (Intel Xeon).", "Together these used 2.7 vCPU-hours."]}}